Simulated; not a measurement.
{"formula": "LiAlO2", "space_group": "P4_12_12", "property": "relaxed structure and ground state", "method": {"name": "rVV10", "program": "VASP 6.6.1", "in_general": "The crystal is relaxed with density functional theory in VASP, a plane-wave PAW code, using rVV10, a nonlocal van der Waals functional, with spin. DFT starts from a learned potential's guess (PET-MAD or PET-OMat) where that lies near the starting structure, and from the starting structure too where the guess goes far. A few collinear magnetic orders are tried wherever a moment survives, and the relaxation keeps the starting symmetry unless such an order lowers it. All this is at 0 K, for perfectly ordered crystals, without zero-point energy, spin–orbit coupling or a Hubbard U. VASP gives the energies, forces and stresses, and our own optimiser moves the atoms and the cell, with the stress corrected for the finite cutoff."}, "structure": {"cell": {"a": 5.213, "c": 6.288}, "sites": [["Li", "4a", 0.1867, 0.1867, 0], ["Al", "4a", 0.8246, 0.8246, 0], ["O", "8b", 0.1653, 0.7927, 0.9797]], "relaxed_in": "rVV10", "starting_structure": "a measured one from the Crystallography Open Database", "before_relaxation": {"space_group": "P4_12_12", "cell": {"a": 5.159, "c": 6.27}, "sites": [["Li", "4a", 0.1864, 0.1864, 0], ["Al", "4a", 0.8261, 0.8261, 0], ["O", "8b", 0.1631, 0.7903, 0.9774]]}}, "values": {"volume_Å3_per_atom": 10.68, "density_g_per_cm3": 2.56, "formation_energy_eV_per_atom": -2.918, "band_gap_eV": 4.47, "least_direct_gap_eV": 4.47, "magnetic_order": "none"}, "measured": ["Measured at 345 K: a = 5.159 Å and c = 6.270 Å (Wiedemann et al., Chemistry of Materials, 2016; COD 4002659). The relaxed volume is 2.4% larger. In the measured cell, the relaxed fractional coordinates put every atom within 0.03 Å of its measured place."], "notes_on_the_results": {"notes": ["Relaxed LiAlO₂: space group P4_12_12, 16 atoms in the primitive cell, 10.68 Å³ per atom, 2.56 g/cm³", "Neighbours: Li has 4 O (2 at 1.95 and 2 at 2.06 Å) [LiO₄, with angles of 84, 111 and 123°]. Al has 4 O (2 at 1.77 and 2 at 1.79 Å) [AlO₄ tetrahedron, angles 101 to 112°]. O has 2 Al at 1.77 and 1.79 Å and 2 Li at 1.95 and 2.06 Å. The shortest Li–Al distance is 2.67 Å, Li–Li 3.11 Å and Al–Al 3.14 Å.", "Formation energy: −2.918 eV per atom, from bcc Li (space group Im-3m), fcc Al (space group Fm-3m) and O₂ molecules.", "Magnetism: no moments survive from a start with parallel spins.", "Band gap (rVV10): 4.47 eV, direct, at Γ."]}, "run_times": {"this_calculation": ["VASP, rVV10 single point, 2 runs (16 atoms): 31 s (36 k-points, spin-polarised, light settings) and 38 s (108 k-points) on 32 vCPUs.", "The learned potential PET-OMat, finite-difference Hessian to precondition DFT's relaxation (16 atoms): 9 s on 4 vCPUs (Intel Xeon).", "VASP, rVV10 relaxation (16 atoms, 36 k-points, 3 steps): 39 s on 32 vCPUs (AMD EPYC).", "VASP, rVV10 single point with band energies (16 atoms, 54 k-points, bands at 45 k-points): 40 s on 32 vCPUs (Intel Xeon).", "Together these used 80 vCPU-minutes."]}}